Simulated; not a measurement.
{"formula": "NaSn2(PO4)3", "space_group": "R-3c", "property": "point defect", "of": {"defect": "interstitial Na"}, "method": {"name": "HSE06 supercell at one k-point, with the atoms held where r²SCAN left them after a search in PBEsol, and corrected for its size", "program": "VASP 6.6.1, with our DFT code for the band gap and the permittivities, and pydefect 0.10.1 for the correction"}, "notes": ["Charges from +1 to −1 were calculated, in a supercell of 108 atoms whose images lie 8.9 Å apart. There, at one mean-value k-point, away from Γ, VASP relaxed seven defect structures with PBEsol, and then, with r²SCAN, the best at each charge that the defect held. A relaxation stops, often at its first step in the second functional, once it is predicted to gain under 4 meV more in the first or 8 meV in the second, and that gain is counted. One that runs out of steps may have up to 50 meV left. The size correction (after Kumagai and Oba) uses a static permittivity of 6.2 to 6.7 by axis.", "VASP then ran HSE06 on three of the defect's structures and on the perfect cell, with the atoms held. Those are the states that were stable in r²SCAN or might become so, and the hybrid hasn't tested any other charge. The valence-band top is the perfect cell's highest level, moved by r²SCAN's step from its k-point to the true top, and the gap of 5.4 eV is HSE06's by our DFT code. These values leave out spin–orbit coupling, which hardly changes the ground state's gap.", "Only its likeliest places were calculated, so a lower one may have been missed. Only the nearest neighbours are listed, so longer bonds may be left out.", "The remaining notes are on the crystal's structure and ground state.", "The gap in r²SCAN is typically 20 to 30% too narrow, by our tests."], "caution": "Some of these results are doubtful; see the notes after them.", "structure": {"cell": {"a": 8.673, "c": 22.231}, "sites": [["Na", "6b", 0, 0, 0], ["Sn", "12c", 0, 0, 0.1452], ["P", "18e", 0.2926, 0, 0.25], ["O", "36f", 0.0182, 0.2053, 0.1929], ["O", "36f", 0.0222, 0.1887, 0.9146]], "relaxed_in": "r²SCAN", "starting_structure": "a calculated one from the Materials Project"}, "values": {"host_band_gap_eV": 5.36, "stable_charges": null, "transition_levels": null}, "ground_state": {"method": "r²SCAN", "program": "our DFT code", "energy_above_hull_meV_per_atom": 0, "magnetic_order": "none"}, "notes_on_the_results": {"notes": ["The study in r²SCAN has these doubts. At a charge of 0 the electron is loosely trapped. In our tests such ones came out up to 1.1 eV deeper than in HSE06, so that charge's energy and levels aren't settled. A charge more negative than 0 would be unusual for this defect, and isn't counted. Whether a charge more negative than 0 is stable isn't known, since that turns on an energy that this method can't give. The hybrid ran only on its structures, so a level beside a charge of −1 isn't settled here either.", "As the Fermi level rises through the gap, the defect's charge seems to go from +1 to −1. (+1/−1) isn't settled: at a charge of 0, the study in r²SCAN, with self-interaction taken out, traps its electron, and the hybrid binds it less than that study does, and by under 0.6 eV if at all, on a structure from that study. Whatever that state's energy, the charges +1 and −1 cross 4.32 eV above the valence-band top and 1.04 eV below the conduction-band bottom, so the donor level is at least that deep. The charge of −1 may not be stable at all, since the state at a charge of 0 may lie lower.", "Counting from the valence-band top, the study from r²SCAN's energies, in the same gap, has (+1/0) at 4.01 eV; (0/−1) unsettled at 4.45 eV. That study's energy at a charge of 0 isn't plain r²SCAN's, whose self-interaction tends to spread a carrier. The trapped electron's energy is taken from its orbital, as calculated in the same structure without that carrier. Not all of that study's levels are settled.", "At a charge of +1, it has 8 O at 2.39 to 2.73 Å and 2 P at 2.90 Å. At a charge of −1, it has 7 O at 2.22 to 2.68 Å, and 2 O atoms have moved 1.2 to 1.4 Å off their sites.", "With self-interaction taken out, the study in r²SCAN traps an electron 1.36 eV from the conduction-band bottom, at a charge of 0. Methods can differ by half an eV or more on such a carrier, even on one structure.", "At a charge of −1 at least one starting structure didn't settle, or rearranged the whole cell, and is left out. At a charge of −1 the defect has more electrons than its kind usually holds. The extra electrons may be trapped on the host's atoms beside it, and no run shows whether they would be lower if trapped far away.", "These further numbers aren't settled. A state at a charge of 0 isn't counted, since a carrier is bound less than in r²SCAN with its self-interaction taken out. If it is counted, then by HSE06's own states, at +1, 0 and −1, the metastable (+1/0) lies 0.47 eV below the conduction-band bottom.", "HSE06 often makes so wide a gap too narrow, by a few tenths of an eV or, in the widest, by over 2 eV, so levels may lie further from one edge or both than is given, and one just inside the true gap may be missed.", "Another form of this crystal is 1 meV per atom lower, so this one may be unstable to a distortion that this supercell can't hold."], "on_the_method": {"known_error": "This sort of defect wasn't checked systematically, but donors' levels deeper than 0.1 eV were 0.3 eV from measured ones on average, and anion vacancies' 0.5 eV."}}, "run_times": {"this_property": ["Our DFT code, r²SCAN single point (36 atoms, 25 k-points): 17 s on 4 vCPUs (Intel Xeon).", "Our DFT code, HSE06 single point (36 atoms, 16 k-points): 93 s on 16 vCPUs (Intel Xeon).", "Our DFT code, r²SCAN single point with band energies (36 atoms, 50 k-points, bands at 4 k-points): 30 s on 16 vCPUs (Intel Xeon).", "Our DFT code, r²SCAN DFPT Γ-point phonons, permittivity and Born charges with their ground state (36 atoms, 25 k-points, further k-points of its own for the field's response): 47 s on 16 vCPUs (AMD EPYC).", "pydefect, finite-size charge corrections, 14 runs: 2 to 6 s each on 4 vCPUs (AMD EPYC), summing to 44 s.", "Its runs, timed or not, include those on the perfect crystal, and the semilocal search for the defect's structures."]}}